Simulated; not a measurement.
{"material": "P6₃/mmc Ho(10-10) on Pnma PtSi(011)", "family": "joints between two conductors", "design": {"substrate": "PtSi", "film": "Ho", "fit": 1}, "method": "One abrupt interface between two stoichiometric slabs in vacuum, at 0 K, with the film strained to the substrate. Indices are on the axes of each space group's standard setting. Each crystal was relaxed beforehand in r²SCAN+rVV10 in VASP. The learned potential PET-MAD ranked its faces and endings, and with D3 chose the arrangement, and but for magnetic metals and some other magnets set the film's thinning and inner displacements and each slab's far face, which DFT holds as they are. r²SCAN+rVV10 in our DFT code (PAW, 480 eV, dipole correction) relaxed up to 6 Å on each side of the interface, and the same atoms of each slab alone, for up to three pairs of endings. The values are those of the pair with the highest work of separation less the cost of its two cuts, which is the potential's less what the bare slabs gain in DFT.", "check_against_measurements": {"summary": "The works were compared with published values for 30 pairs. The 6 pairs of solid elements, whose values rest on estimated surface energies, were 0.27 J/m² off (root mean square), but the 24 of a metal on a carbide, nitride or boride, mostly measured as liquid drops and then raised by 28% (the median by which the solid metals' calculated surface energies exceed their liquids' measured surface tensions), were 1.3 J/m² too high on average, and their differences hardly beat predicting none (1.15 against 1.26 J/m²). The work functions of 41 faces, nearly all of elements, were 0.31 eV off, and 0.11 eV too low on average. Works between other compounds, and the distance, are unchecked. About a fifth of the library was added after this comparison: most of its magnets, ordered alloys and semimetals, every crystal of over 24 atoms, and those with Pr, Nd or a noble gas.", "properties": {"work of separation": {"bar": "missed, with an error in a change of 1.18 J/m², against a bar of 0.45 and 1.44 for predicting no change", "least_change_taken_as_resolved": "1.45 J/m²"}, "contact potential": {"bar": "missed, with an error in a change of 0.41 eV, against a bar of 0.30 and 0.82 for predicting no change", "least_change_taken_as_resolved": "0.45 eV"}}}, "known_limit": "Where our DFT code holds a lanthanide's 4f shell in the core, it uses pslibrary's PAW files with an added f projector. That projector was set by agreement with VASP, so a repeat in VASP isn't wholly independent.", "warnings": ["The 4f electrons of Ho are held in the core, as for a trivalent atom, by pslibrary's PAW files with an added f projector that was set by agreement with VASP.", "Nothing tests how far the two crystals would react in time, or whether this interface could be grown. Other faces, endings or oxygen contents can give very different values."], "substrate": {"formula": "PtSi", "space_group": "Pnma", "lattice_lengths_A": [5.611, 3.606, 5.932], "face": "(011)", "cells_in_the_ending": 1, "outer_planes_before_relaxing": "Si₂, Pt₂ at 0.9 Å, Pt₂ at 1.2 Å, Si₂ at 2.1 Å", "on_the_relaxed_bare_face": "each element's outermost atom lies at a depth of 0.0 Å for Si and 1.0 Å for Pt", "bare_work_function_eV": 5.01}, "film": {"formula": "Ho", "space_group": "P6_3/mmc", "lattice_lengths_A": [3.595, 3.595, 5.544], "face": "(10-10)", "cells_in_the_ending": 1, "outer_planes_before_relaxing": "Ho, Ho at 1.0 Å", "note": "The lattice lengths are the unstrained crystal's, and the bare levels the strained film's.", "bare_work_function_eV": 3.53}, "fit": "2 cells of Ho(10-10) on 1 of PtSi(011), with [0001] along [100], in 38.9 Å² and 48 atoms; the film is strained by +1.2% and −3.4% in the plane and +0.7% along its normal", "values": {"work_of_separation_J_per_m2": 4.13, "shortest_distance_across_A": 2.84, "contact_potential_eV": -1.48}, "standard_errors": {}, "definitions": {"work_of_separation_J_per_m2": "The energy to part the interface into two relaxed slabs, with the film still strained.", "shortest_distance_across_A": "The shortest distance between an atom of the substrate and one of the film.", "contact_potential_eV": "The film's work function less the substrate's, on the bare faces that join."}, "search": ["the learned potential PET-MAD, with D3's dispersion, relaxed 32 placings, and has a work of separation of 4.14 J/m² for this one", "PtSi ends, before relaxing and in one cell of its face, in Si₂, Pt₂ at 0.9 Å, Pt₂ at 1.2 Å, Si₂ at 2.1 Å", "Ho ends, before relaxing and in one cell of its face, in Ho, Ho at 1.0 Å", "the potential has no spin, and was given Y in place of Ho"], "other_endings": [], "bonding": "shortest distance across 2.84 Å (Ho–Si, the film's atom first); contacts within 1.17 times their covalent radii and 0.7 Å of both atoms' shortest: Ho–Si 25.7 per nm² at 2.84–3.25 Å, Ho–Pt 25.7 per nm² at 2.93–3.49 Å", "structure": {"cell_A": [[5.611, 0.0, 0.0], [0.0, 6.942, 0.0], [0.0, 0.0, 36.0]], "symbols": "Si Si Pt Pt Pt Pt Si Si Si Si Pt Pt Pt Pt Si Si Si Si Pt Pt Pt Pt Si Si Si Si Pt Pt Pt Pt Si Si Ho Ho Ho Ho Ho Ho Ho Ho Ho Ho Ho Ho Ho Ho Ho Ho", "substrate_atoms": 32, "positions_from_the_learned_potential_A": [[4.64, 3.05, 6.51], [3.78, 6.52, 6.52], [2.8, 1.65, 7.33], [5.61, 5.12, 7.33], [2.85, 4.51, 7.56], [5.57, 1.03, 7.56], [1.01, 3.09, 8.29], [1.79, 6.56, 8.29], [4.58, 4.79, 9.45], [3.84, 1.32, 9.44], [2.81, 3.37, 10.31], [5.61, 6.84, 10.31], [2.78, 6.26, 10.57], [0.02, 2.78, 10.58], [0.99, 4.84, 11.45], [1.81, 1.37, 11.45], [4.62, 6.58, 12.51], [3.8, 3.11, 12.51], [2.82, 5.19, 13.33], [5.6, 1.72, 13.33], [2.8, 1.11, 13.66], [0.01, 4.58, 13.66], [1.01, 6.66, 14.48], [1.8, 3.19, 14.48], [4.6, 1.42, 15.56], [3.82, 4.89, 15.56], [2.82, 6.92, 16.48], [5.6, 3.44, 16.48], [2.82, 2.93, 16.67], [5.61, 6.4, 16.67], [1.15, 1.45, 17.57], [1.67, 4.93, 17.57], [1.42, 4.87, 29.49], [4.23, 3.14, 28.33], [1.43, 6.61, 26.35], [4.23, 4.87, 25.22], [1.42, 4.88, 23.1], [4.24, 3.14, 21.99], [1.38, 6.62, 19.89], [4.25, 4.86, 18.78], [1.42, 1.4, 29.49], [4.23, 6.61, 28.33], [1.43, 3.14, 26.35], [4.23, 1.4, 25.22], [1.42, 1.41, 23.11], [4.21, 6.61, 21.99], [1.43, 3.15, 19.89], [4.18, 1.38, 18.78]], "relaxed_positions_A": [[4.64, 3.05, 6.51], [3.78, 6.52, 6.52], [2.8, 1.65, 7.33], [5.61, 5.12, 7.33], [2.85, 4.51, 7.56], [5.57, 1.03, 7.56], [1.01, 3.09, 8.29], [1.79, 6.56, 8.29], [4.58, 4.79, 9.45], [3.84, 1.32, 9.44], [2.81, 3.37, 10.31], [5.61, 6.84, 10.31], [2.78, 6.26, 10.57], [0.02, 2.78, 10.58], [0.99, 4.84, 11.45], [1.81, 1.37, 11.45], [4.62, 6.61, 12.52], [3.8, 3.14, 12.52], [2.84, 5.21, 13.35], [5.58, 1.74, 13.35], [2.77, 1.14, 13.66], [0.03, 4.61, 13.66], [1.0, 6.68, 14.53], [1.8, 3.21, 14.54], [4.61, 1.49, 15.61], [3.81, 4.96, 15.61], [2.82, 7.01, 16.42], [5.6, 3.54, 16.42], [2.81, 3.01, 16.75], [5.61, 6.49, 16.75], [1.14, 1.54, 17.63], [1.67, 5.01, 17.63], [1.4, 4.9, 29.37], [4.21, 3.16, 28.21], [1.41, 6.64, 26.24], [4.21, 4.9, 25.11], [1.41, 4.91, 23.09], [4.27, 3.16, 22.0], [1.32, 6.69, 19.92], [4.25, 4.91, 18.81], [1.4, 1.43, 29.37], [4.21, 6.63, 28.21], [1.41, 3.16, 26.24], [4.21, 1.43, 25.11], [1.4, 1.44, 23.09], [4.15, 6.63, 22.0], [1.49, 3.22, 19.92], [4.17, 1.44, 18.81]], "largest_force_eV_per_A": 0.077}, "run_times": ["structure search with the learned potential PET-MAD and D3 (48 atoms): 74 s on 16 vCPUs (AMD EPYC).", "r²SCAN+rVV10 relaxation of a slab in our DFT code, 3 runs (16 to 48 atoms): 30 to 207 s each on 16 vCPUs (AMD EPYC, Intel Xeon).", "r²SCAN+rVV10 single point of a slab in our DFT code, 3 runs (16 to 48 atoms): 44 to 195 s each on 16 vCPUs (Intel Xeon)."]}